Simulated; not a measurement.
{"formula": "CdZn4Se4S", "space_group": "Imm2", "property": "refractive index and optical absorption", "method": {"name": "r²SCAN by independent particles, moved to HSE06's gap, without excitons, local fields, phonons or spin–orbit coupling", "program": "dft", "known_error": "In our tests on 54 crystals with direct gaps over 1.2 eV, it missed the refractive index measured below the gap by 3% on average, while Abbe numbers were about a quarter too high, and absorption near the edge was often only half the measured."}, "notes": ["The onsets share the error of HSE06's gap. In our tests on 150 semiconductors to which it gave 1 to 4 eV, HSE06 missed the measured gap by 0.3 eV on average, and was up to about 1 eV too narrow in ionic ones.", "The remaining notes are on the crystal's structure and ground state.", "The gap in r²SCAN is typically 20 to 30% too narrow, by our tests."], "caution": "Some of these results are doubtful; see the notes after them.", "values": {"refractive_index_at_long_wavelengths": 2.43, "electronic_permittivity": 5.92, "refractive_index_at_589_nm": 2.62, "birefringence_at_long_wavelengths": 0.006, "birefringence_at_589_nm": 0.008, "abbe_number": null, "onset_of_direct_absorption_at_1_per_μm_eV": 2.35, "onset_above_band_gap_eV": 0.04, "onset_of_direct_absorption_at_10_per_μm_eV": 3.59, "direct_absorption_at_589_nm_per_μm": 0, "efficiency_of_an_ideal_solar_cell_0.5_μm_thick_by_direct_absorption_percent": 15.0}, "structure": {"cell": {"a": 4.029, "b": 20.111, "c": 5.722}, "sites": [["Cd", "2a", 0, 0, 0], ["Zn", "4d", 0, 0.203, 0.0214], ["Zn", "4d", 0, 0.4007, 0.0199], ["Se", "4d", 0, 0.1049, 0.276], ["Se", "4d", 0, 0.3016, 0.2744], ["S", "2b", 0, 0.5, 0.2311]], "relaxed_in": "r²SCAN", "starting_structure": "a calculated one from the Materials Project"}, "ground_state": {"method": "r²SCAN", "program": "dft", "energy_above_hull_meV_per_atom": 13, "magnetic_order": "none"}, "notes_on_the_results": {"notes": ["Every transition is moved up by 0.55 eV, which makes the least direct gap 2.30 eV, as in HSE06. That is also its band gap.", "The transition across r²SCAN's least direct gap, at Γ, is allowed: its Kane energy 2|p|²/m is 12 eV, as a mean over polarisations. That is summed over the 3 transitions within about 0.03 eV of the lowest.", "The polarisations' onsets lie close together: their spread, from where one reaches 1 per μm to where all do, is 0.04 eV.", "Up to 9 eV, the mean ε₂, smoothed, has peaks of 15 at 6.4 eV and 8.1 at 8.1 eV.", "The mean index rises by 0.1719 from 656 to 486 nm, for an Abbe number of 9.4, which doesn't count, since the crystal absorbs at or near those wavelengths.", "Sunlight (AM1.5G) offers 8.9 mA/cm² above the band gap of 2.30 eV, of which a film 500 nm thick on a mirror, with no reflection at its front, absorbs 8.2. With only the radiative loss of a perfect absorber with that gap, a film's efficiency would be 15.0%.", "Spin–orbit coupling, which is left out, narrows the band gap by 0.09 eV, and may move the onsets by as much."]}, "run_times": {"this_property": ["HSE06 single point (10 atoms, 48 k-points): 34 s on 16 vCPUs (AMD EPYC).", "r²SCAN single point with independent-particle optics, 2 runs (10 atoms, 80 k-points): 24 s (1 k-point for the optics, 18 empty bands) and 4.7 min (44 empty bands) on 4 vCPUs (AMD EPYC).", "Together these used 29 vCPU-minutes."]}}